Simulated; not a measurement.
{"material": "amorphous In₄₆Sn₂₈Zn₁₈Ga₈ oxide", "family": "amorphous oxide semiconductors", "design": {"base": "In", "second": "Ga", "second_percent": 8, "third": "Zn", "third_percent": 18, "fourth": "Sn", "fourth_percent": 28}, "nominal_atomic_percent": {"Ga": 3.14, "In": 18.04, "O": 60.78, "Sn": 10.98, "Zn": 7.06}, "method": "One cell of this glass, which learned potentials quenched from the melt and DFT then relaxed. One cell's values scatter about the glass's. Springs kept the hot anions from pairing. So fast a quench leaves more disorder than a real glass has, and the composition may really crystallise or unmix. VASP then calculated the cells in r²SCAN+rVV10 at one k-point, without spin. A cell counts as relaxed if no force is over 0.15 eV/Å. A learned potential proposes how the ions follow a strain or a field, and directions in which it slides are pinned. That can leave one cell's modulus a fifth too high. The moduli are Voigt's averages, an upper bound. Neighbours are counted within 1.32 times the cation's usual distance to its three nearest anions, and their means are over the cations. The mean bond length averages each kind of bond's median. The formation energy is from the elements' crystals and molecules, whose runs had their own cutoff and k-meshes, with no correction. The electrons' responses are plain r²SCAN's. ε∞ is from our DFT code, by perturbation theory on a 3×3×3 mesh, with the cells as VASP had relaxed them. The ions' part of κ is VASP's, with Born charges from a finite field at one k-point. The spectrum is VASP's, of independent electrons on a 3×3×3 mesh, with the empty bands raised by HSE06's shift. Tauc's line is fitted where α is 30,000 to 200,000 per cm, and no gap is given where it ends well below the cells' lowest transitions. The index is at 633 nm, from our DFT code's ε∞, with that spectrum's dispersion.", "check_against_measurements": {"summary": "Against measurements on dense films and bulk glasses of oxides and oxynitrides, this method's mean error, and its root-mean-square error in a change, were: density 1% low and 5% (45 cases); Young's modulus 18% low and 21% (29 cases); index 1% high and 3% (34 cases); dielectric constant κ 3% low and 37% (76 cases); Tauc gap 13% low and 23% (31 cases, and 1 with no value). Over amorphous materials of all sorts, they were 1% high and 2% for 50 bond lengths, and 1% high and 13% for 53 coordination numbers. No formation energy or thermal conductivity was compared. Those cases had ε∞ from VASP's finite field at one k-point, so the index and κ with our DFT code's ε∞ haven't been compared with measurements.", "properties": {"density": {"bar": "met", "least_change_taken_as_resolved": "12%"}, "Young's modulus": {"bar": "missed, with an error in a change of 21% (23% among films), against a bar of 11% and 64% for predicting no change", "least_change_taken_as_resolved": "26%"}, "refractive index": {"bar": "missed, with an error in a change of 4.1% among films, against a bar of 3.5% and 19% for predicting no change", "least_change_taken_as_resolved": "7%"}, "dielectric constant κ": {"bar": "missed, with an error in a change of 37% (45% among films), against a bar of 15% and 90% for predicting no change", "least_change_taken_as_resolved": "57%"}, "mean bond length": {"bar": "missed, with an error in a change of 2.7% among films, against a bar of 2% and 22% for predicting no change", "least_change_taken_as_resolved": "4%"}, "mean coordination number": {"bar": "missed, with an error in a change of 13% (15% among films), against a bar of 10% and 69% for predicting no change", "least_change_taken_as_resolved": "17%"}}}, "atoms_in_the_cell": {"Ga": 3, "In": 19, "O": 62, "Sn": 11, "Zn": 7}, "density_g_per_cm3": 6.392, "youngs_modulus_gpa": 111.605, "mean_coordination": 5.2, "mean_bond_length_angstrom": 2.074, "formation_energy_ev_per_atom": -1.746, "static_dielectric_constant": 13.932, "refractive_index": 2.146, "bulk_modulus_gpa": 100.178, "shear_modulus_gpa": 42.457, "electronic_dielectric_constant": 4.319, "hse06_gap_between_levels_at_gamma_ev": 2.218, "failures": [], "structure_from_the_learned_potential": {"cubic_cell_side_angstrom": 11.047, "positions_angstrom": {"Ga": [[10.826, 10.734, 5.749], [4.036, 3.669, 4.817], [7.105, 3.127, 9.133]], "In": [[4.159, 4.605, 8.613], [2.216, 6.419, 3.534], [4.86, 10.351, 8.033], [9.778, 0.374, 0.091], [4.056, 1.345, 2.36], [9.483, 5.135, 3.132], [0.953, 10.204, 9.007], [1.329, 3.702, 1.772], [2.091, 1.789, 6.279], [2.331, 6.566, 10.499], [4.906, 0.571, 5.211], [2.243, 9.067, 6.093], [6.451, 6.341, 3.693], [9.629, 5.624, 10.41], [6.619, 0.752, 10.979], [6.764, 4.117, 6.204], [9.807, 3.956, 7.135], [3.772, 1.617, 10.121], [4.056, 9.027, 2.986]], "O": [[8.403, 9.624, 4.017], [9.28, 7.033, 8.88], [0.396, 9.469, 4.44], [6.44, 10.591, 9.298], [8.212, 5.476, 6.838], [2.476, 5.787, 8.591], [0.431, 2.612, 7.346], [10.486, 4.355, 9.042], [8.349, 1.979, 10.265], [1.23, 9.653, 0.119], [5.8, 8.737, 1.852], [3.66, 9.957, 4.776], [10.911, 3.535, 3.231], [5.708, 5.857, 1.804], [9.784, 9.698, 9.88], [3.336, 1.893, 4.339], [9.25, 10.554, 6.623], [8.392, 6.922, 3.186], [9.461, 7.951, 5.772], [3.156, 4.459, 3.345], [3.758, 8.057, 10.954], [2.966, 3.8, 6.338], [5.751, 2.632, 5.069], [5.461, 3.037, 2.228], [2.642, 3.042, 9.244], [5.71, 3.513, 7.901], [5.976, 0.55, 3.254], [3.086, 2.761, 1.036], [4.327, 7.16, 3.877], [0.296, 6.747, 10.764], [7.994, 10.636, 0.881], [0.853, 8.425, 7.75], [5.691, 2.489, 10.26], [2.145, 8.231, 2.54], [1.278, 10.832, 6.885], [2.369, 5.48, 1.284], [3.102, 10.75, 9.363], [10.323, 8.883, 1.935], [10.93, 0.577, 1.976], [7.011, 7.558, 10.212], [0.296, 1.215, 4.872], [0.048, 6.464, 3.608], [8.125, 2.715, 7.422], [7.385, 8.436, 7.738], [6.416, 7.802, 5.265], [2.521, 6.909, 5.702], [5.372, 6.26, 7.749], [6.516, 10.783, 6.319], [0.002, 5.53, 6.473], [2.829, 10.697, 2.15], [0.245, 0.946, 9.771], [0.059, 3.147, 0.268], [4.482, 5.42, 10.639], [8.976, 4.938, 1.145], [4.633, 0.351, 0.534], [8.497, 1.742, 4.695], [8.539, 2.135, 2.141], [4.017, 8.664, 7.184], [7.648, 4.369, 4.021], [5.218, 5.216, 5.22], [7.662, 4.864, 9.581], [3.935, 0.925, 7.024]], "Sn": [[6.995, 2.456, 3.438], [0.66, 2.84, 9.375], [9.883, 8.143, 3.752], [1.005, 9.877, 2.24], [7.279, 6.505, 8.402], [4.255, 4.483, 1.432], [7.762, 9.185, 5.927], [5.526, 7.281, 0.394], [10.08, 1.707, 3.432], [4.639, 7.113, 6.01], [10.424, 7.198, 7.309]], "Zn": [[1.879, 5.34, 6.801], [10.63, 8.438, 0.041], [7.217, 10.004, 2.526], [9.051, 3.158, 0.558], [7.912, 9.315, 9.435], [8.048, 1.04, 6.514], [3.258, 9.921, 0.134]]}}, "structure_relaxed_by_dft": {"cubic_cell_side_angstrom": 11.016, "positions_angstrom": {"Ga": [[10.791, 10.702, 5.735], [4.018, 3.66, 4.807], [7.073, 3.118, 9.114]], "In": [[4.127, 4.596, 8.579], [2.219, 6.396, 3.505], [4.862, 10.309, 8.018], [9.765, 0.383, 0.08], [4.034, 1.335, 2.36], [9.451, 5.125, 3.13], [0.959, 10.171, 8.982], [1.326, 3.699, 1.768], [2.085, 1.779, 6.278], [2.3, 6.593, 10.476], [4.887, 0.564, 5.203], [2.221, 9.031, 6.064], [6.429, 6.334, 3.678], [9.586, 5.602, 10.385], [6.605, 0.762, 10.98], [6.743, 4.105, 6.19], [9.783, 3.93, 7.081], [3.759, 1.605, 10.083], [4.062, 9.007, 2.962]], "O": [[8.402, 9.623, 4.013], [9.257, 7.031, 8.858], [0.416, 9.43, 4.432], [6.428, 10.592, 9.286], [8.191, 5.474, 6.815], [2.433, 5.778, 8.581], [0.413, 2.581, 7.325], [10.459, 4.381, 8.981], [8.332, 1.972, 10.23], [1.233, 9.585, 0.104], [5.813, 8.687, 1.853], [3.661, 9.909, 4.764], [10.871, 3.523, 3.228], [5.695, 5.82, 1.801], [9.777, 9.69, 9.817], [3.311, 1.874, 4.333], [9.22, 10.523, 6.626], [8.363, 6.915, 3.176], [9.439, 7.937, 5.759], [3.147, 4.433, 3.321], [3.772, 8.039, 10.915], [2.957, 3.791, 6.339], [5.726, 2.619, 5.059], [5.449, 3.012, 2.22], [2.631, 3.042, 9.215], [5.677, 3.493, 7.875], [5.968, 0.531, 3.247], [3.065, 2.736, 1.021], [4.317, 7.138, 3.851], [0.273, 6.706, 10.8], [7.991, 10.581, 0.859], [0.857, 8.378, 7.732], [5.663, 2.501, 10.264], [2.153, 8.197, 2.5], [1.27, 10.795, 6.878], [2.381, 5.463, 1.258], [3.1, 10.711, 9.337], [10.279, 8.869, 1.923], [10.908, 0.575, 1.964], [7.016, 7.543, 10.193], [0.315, 1.209, 4.852], [0.054, 6.445, 3.58], [8.103, 2.716, 7.413], [7.327, 8.427, 7.721], [6.391, 7.806, 5.24], [2.511, 6.885, 5.67], [5.35, 6.244, 7.726], [6.495, 10.759, 6.311], [11.008, 5.5, 6.401], [2.813, 10.673, 2.151], [0.286, 0.958, 9.766], [0.032, 3.187, 0.265], [4.501, 5.401, 10.59], [8.907, 4.94, 1.155], [4.629, 0.344, 0.547], [8.483, 1.748, 4.704], [8.505, 2.098, 2.131], [3.995, 8.639, 7.169], [7.625, 4.35, 4.011], [5.202, 5.207, 5.211], [7.63, 4.858, 9.558], [3.921, 0.92, 7.018]], "Sn": [[6.977, 2.436, 3.437], [0.65, 2.858, 9.351], [9.861, 8.122, 3.741], [1.006, 9.837, 2.214], [7.254, 6.499, 8.378], [4.258, 4.445, 1.394], [7.74, 9.168, 5.913], [5.527, 7.242, 0.391], [10.055, 1.691, 3.424], [4.623, 7.101, 5.988], [10.399, 7.152, 7.281]], "Zn": [[1.864, 5.335, 6.776], [10.562, 8.407, 0.026], [7.221, 9.963, 2.513], [8.985, 3.16, 0.569], [7.898, 9.307, 9.412], [8.018, 1.037, 6.535], [3.267, 9.893, 0.136]]}}, "run_times": ["r²SCAN response to a field in our DFT code, 4 runs (97 to 102 atoms): 28 to 32 s each on one H100."]}